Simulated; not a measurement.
{"material": "amorphous Ta₀.₆Y₀.₄O₂.₁ on monolayer MoTe₂", "family": "amorphous insulators on monolayer channels", "design": {"channel": "MoTe2", "host": "Ta", "guest": "Y", "share": 0.4, "nitrogen": 0}, "what": "one periodic stack of amorphous Ta₀.₆Y₀.₄O₂.₁ and monolayer MoTe₂, with two interfaces", "formula": "Mo12Ta25Y17H8O92Te24", "method": "A stack is periodic, with one perfect trigonal prismatic sheet of 12 formula units between the two faces of a film of the insulator. The film was melted and quenched alone by the learned potential PET-MAD, with every mass set to 25 u, and four hydrogens on each face, which extra anions balance (two H₂O in an oxide). Restraints kept it within 21 Å, the anions apart, and each hydrogen on an anion near its face. That potential, with D3's dispersion, laid the sheet on the film and set the stack's height. Then r²SCAN+rVV10 relaxed its atoms for up to about eight steps at Γ, and r²SCAN at one other k-point lined up the sheet and the film's middle by the potentials at their atoms. The insulator's edges are medians over 6 cells of the glass alone, which PET-MAD quenched and r²SCAN relaxed. They are from PBE0 with 1/ε∞ of exact exchange, in one snapshot of PET-MAD's zero-point and 300 K vibrations. The sheet is cut from the 2H crystal, as r²SCAN+rVV10 relaxes that. Its edges are the free sheet's in HSE06, each moved as spin–orbit coupling moves r²SCAN's. The code is our DFT code, but for the crystal, the spin–orbit shifts and the glass's ε∞, which are VASP's.", "check_against_measurements": {"summary": "This method failed its check, against 20 barriers for holes by photoemission on MoS₂ and WS₂ of one or more layers. A change of insulator was 1.31 eV off (root mean square), where 0.5 was allowed and predicting no change gives 1.28. The values were 1.0 eV off, and the worst, one each of TiO₂ and ZnO, 2.5 eV. Three changes of channel on silica were 0.95 eV off, against 0.57. Six conduction edges by internal photoemission were from 0.4 eV too low to 1.4 eV too high. These figures are from before hydrogen was tethered to the anions in the melt. The channel's gap, which the barrier for electrons subtracts, is unchecked, as are the density, the permittivity and the bonds.", "properties": {}}, "caveats": ["The barriers rest on the dipoles of the film's faces, which the potential and the assumed amount of hydrogen set, and the standard errors leave that out. The potential feels no long-range field, and nothing keeps a film unpolarised. So a stack's barriers are for the film's middle, between faces whose own can differ by 2 eV. An insulator that is grown on a sheet may meet it quite differently, and its screening of the sheet's gap isn't included.", "A stack has a gap if r²SCAN gives it over 0.3 eV at its one k-point. The others are averaged in, and the mean is unsound if they are the majority.", "By our own rule, a cell is partly crystallised if its cations' strongest Bragg peak is over half a perfect crystal's. Glassy ones have 0.15 to 0.4 of it, and some lie between.", "The hybrid's gaps of these glasses can miss those of real films by about 2 eV either way. Silica's is 9.9 eV against a measured 8.9 (Afanas'ev and Stesmans, 2000).", "The quick quench leaves defects in some films, such as molecules of water, or silicon with under four anions."], "this_stack": {"electron_barrier_ev": 1.568, "hole_barrier_ev": 2.816, "r2scan_gap_at_one_k_point_ev": 1.513}, "mean_of_all_stacks": {"electron_barrier_ev": 1.229, "hole_barrier_ev": 3.156, "percent_with_a_gap": 100.0}, "partly_crystallised": false, "strongest_bragg_peak_of_the_cations": 0.213, "closest_pair_across_without_hydrogen": {"atoms": "Te–O", "angstrom": 3.19}, "hydrogens_on_no_anion": 0, "oxygens_with_two_or_more_hydrogens": 1, "quench_ps": 15.0, "structure_from_learned_potential": {"lattice_angstrom": [[12.271, 0.0, 0.0], [-6.135, 10.627, 0.0], [0.0, 0.0, 26.641]], "sites_fractional": [["Mo", 0.1432, 0.6521, 0.0641], ["Te", 0.8118, 0.321, 0.9963], ["Te", 0.8072, 0.3175, 0.1313], ["Mo", 0.3077, 0.9835, 0.0623], ["Te", 0.9757, 0.6527, 0.9973], ["Te", 0.976, 0.6512, 0.1317], ["Mo", 0.1419, 0.1507, 0.0657], ["Te", 0.8096, 0.8182, 0.9972], ["Te", 0.8091, 0.8192, 0.1327], ["Mo", 0.3092, 0.4858, 0.065], ["Te", 0.977, 0.1522, 0.9976], ["Te", 0.9749, 0.1522, 0.1325], ["Mo", 0.4752, 0.8188, 0.0632], ["Te", 0.1435, 0.4854, 0.9971], ["Te", 0.1424, 0.4856, 0.1326], ["Mo", 0.4762, 0.3205, 0.0638], ["Te", 0.1403, 0.985, 0.9968], ["Te", 0.1454, 0.985, 0.1324], ["Mo", 0.6428, 0.6522, 0.0647], ["Te", 0.3054, 0.3163, 0.9985], ["Te", 0.3107, 0.3193, 0.1322], ["Mo", 0.8098, 0.9855, 0.0642], ["Te", 0.4759, 0.6516, 0.9971], ["Te", 0.4761, 0.6534, 0.1316], ["Mo", 0.6438, 0.1529, 0.0622], ["Te", 0.3087, 0.817, 0.9953], ["Te", 0.3097, 0.8193, 0.1306], ["Mo", 0.8083, 0.4853, 0.0644], ["Te", 0.4755, 0.1526, 0.9955], ["Te", 0.476, 0.1517, 0.1279], ["Mo", 0.9763, 0.8195, 0.0651], ["Te", 0.6433, 0.4866, 0.9967], ["Te", 0.6418, 0.4848, 0.132], ["Mo", 0.9764, 0.3193, 0.0647], ["Te", 0.6435, 0.9844, 0.9959], ["Te", 0.6414, 0.9864, 0.1296], ["O", 0.4134, 0.1931, 0.6452], ["O", 0.1322, 0.5244, 0.7552], ["O", 0.8936, 0.8597, 0.502], ["O", 0.6062, 0.9356, 0.3922], ["O", 0.2135, 0.9069, 0.2962], ["Ta", 0.2267, 0.2061, 0.4276], ["O", 0.8944, 0.7521, 0.6052], ["O", 0.5946, 0.3536, 0.3289], ["O", 0.5919, 0.7135, 0.8558], ["O", 0.8668, 0.4891, 0.3703], ["Ta", 0.7658, 0.9111, 0.5253], ["Ta", 0.2322, 0.5113, 0.6092], ["Ta", 0.3606, 0.4945, 0.4219], ["Y", 0.478, 0.7974, 0.6542], ["Ta", 0.5562, 0.5448, 0.8482], ["O", 0.066, 0.7294, 0.7745], ["O", 0.6988, 0.5052, 0.6522], ["Ta", 0.7011, 0.4012, 0.3852], ["O", 0.4449, 0.5495, 0.4825], ["O", 0.4388, 0.0236, 0.5204], ["O", 0.3445, 0.185, 0.281], ["O", 0.8616, 0.5164, 0.7839], ["Y", 0.4634, 0.0687, 0.6862], ["O", 0.0173, 0.7303, 0.5114], ["O", 0.6447, 0.261, 0.6686], ["O", 0.0041, 0.1089, 0.2979], ["Y", 0.8285, 0.937, 0.2851], ["Ta", 0.8081, 0.5832, 0.5982], ["Ta", 0.3477, 0.1107, 0.5235], ["O", 0.0243, 0.6553, 0.6802], ["Y", 0.6711, 0.3453, 0.5037], ["Y", 0.7048, 0.3417, 0.7474], ["Y", 0.9541, 0.9729, 0.4294], ["O", 0.2881, 0.8894, 0.8244], ["O", 0.1602, 0.8409, 0.6016], ["O", 0.7285, 0.3745, 0.584], ["O", 0.8313, 0.9265, 0.6664], ["O", 0.8974, 0.2701, 0.3996], ["O", 0.5871, 0.2841, 0.2253], ["Y", 0.8862, 0.6967, 0.8132], ["Ta", 0.7345, 0.0617, 0.7393], ["O", 0.2683, 0.4465, 0.6659], ["Y", 0.0509, 0.487, 0.3846], ["Ta", 0.0274, 0.5546, 0.5125], ["O", 0.94, 0.2348, 0.5863], ["O", 0.2541, 0.3308, 0.8025], ["O", 0.6702, 0.493, 0.4327], ["O", 0.0669, 0.1454, 0.6497], ["O", 0.2136, 0.3753, 0.5709], ["Ta", 0.1252, 0.8106, 0.4521], ["Ta", 0.9072, 0.0916, 0.6267], ["O", 0.4815, 0.563, 0.7868], ["O", 0.9292, 0.0116, 0.5667], ["Y", 0.0489, 0.9136, 0.5608], ["O", 0.702, 0.5585, 0.5417], ["O", 0.5742, 0.1147, 0.3165], ["O", 0.4093, 0.6392, 0.5975], ["Ta", 0.5855, 0.0202, 0.5498], ["O", 0.2885, 0.9385, 0.722], ["O", 0.2503, 0.5451, 0.4038], ["Y", 0.5149, 0.5709, 0.5555], ["O", 0.2628, 0.8673, 0.404], ["O", 0.491, 0.2144, 0.7491], ["O", 0.3444, 0.3481, 0.3862], ["O", 0.3381, 0.3162, 0.719], ["Ta", 0.9042, 0.9216, 0.7283], ["Y", 0.8208, 0.6649, 0.4732], ["O", 0.8904, 0.0533, 0.7572], ["O", 0.2738, 0.7037, 0.6509], ["Y", 0.0538, 0.2459, 0.5152], ["O", 0.2013, 0.952, 0.4947], ["Ta", 0.5091, 0.2161, 0.2819], ["O", 0.6647, 0.2623, 0.4256], ["O", 0.7191, 0.5796, 0.8568], ["O", 0.5169, 0.6317, 0.3863], ["O", 0.4205, 0.0294, 0.2409], ["Ta", 0.2589, 0.8157, 0.3372], ["Ta", 0.5227, 0.7491, 0.7938], ["O", 0.7874, 0.0816, 0.3326], ["O", 0.8596, 0.4997, 0.4885], ["O", 0.5832, 0.9801, 0.7018], ["O", 0.8266, 0.1523, 0.6755], ["O", 0.2524, 0.0922, 0.7977], ["O", 0.0439, 0.8817, 0.8353], ["O", 0.8052, 0.7721, 0.7617], ["O", 0.4958, 0.3687, 0.823], ["O", 0.1651, 0.0562, 0.3859], ["O", 0.473, 0.4161, 0.6107], ["O", 0.0567, 0.1801, 0.3954], ["O", 0.0619, 0.941, 0.7305], ["O", 0.6684, 0.7635, 0.5585], ["Y", 0.2952, 0.4878, 0.7453], ["O", 0.8848, 0.411, 0.7071], ["Ta", 0.9658, 0.2114, 0.3464], ["O", 0.4558, 0.7006, 0.7249], ["O", 0.7256, 0.1865, 0.7719], ["O", 0.4477, 0.4719, 0.9055], ["O", 0.6079, 0.9252, 0.5004], ["Ta", 0.5663, 0.3299, 0.6213], ["Y", 0.2748, 0.2686, 0.6385], ["O", 0.4198, 0.8528, 0.3154], ["Ta", 0.6449, 0.798, 0.387], ["Ta", 0.3722, 0.2545, 0.7772], ["O", 0.1099, 0.643, 0.4505], ["O", 0.3899, 0.7461, 0.8205], ["Y", 0.8653, 0.3356, 0.6325], ["Ta", 0.0088, 0.5627, 0.7407], ["O", 0.4929, 0.968, 0.6113], ["O", 0.2359, 0.109, 0.5715], ["Y", 0.1545, 0.0529, 0.3042], ["O", 0.9882, 0.7994, 0.4194], ["O", 0.7084, 0.8087, 0.4526], ["O", 0.0213, 0.407, 0.4966], ["O", 0.9772, 0.8911, 0.2668], ["O", 0.6716, 0.9912, 0.2486], ["Ta", 0.1899, 0.9145, 0.7776], ["Y", 0.7331, 0.1209, 0.4392], ["Ta", 0.1272, 0.6872, 0.6226], ["O", 0.6535, 0.9171, 0.7832], ["O", 0.8173, 0.865, 0.3638], ["O", 0.0551, 0.3699, 0.3219], ["O", 0.1083, 0.1094, 0.4809], ["Ta", 0.5994, 0.9745, 0.3181], ["O", 0.1741, 0.6224, 0.5583], ["O", 0.5003, 0.2555, 0.5519], ["O", 0.6267, 0.8268, 0.3127], ["O", 0.3643, 0.2005, 0.4642], ["O", 0.9529, 0.5606, 0.5848], ["O", 0.222, 0.347, 0.4617], ["O", 0.1378, 0.6534, 0.3338], ["O", 0.0738, 0.4779, 0.6343], ["O", 0.7238, 0.0026, 0.582], ["O", 0.8601, 0.0662, 0.4747], ["O", 0.6941, 0.1774, 0.518], ["H", 0.4101, 0.0446, 0.2058], ["H", 0.3355, 0.9743, 0.255], ["H", 0.6951, 0.0704, 0.2325], ["H", 0.9805, 0.8152, 0.262], ["H", 0.22, 0.3198, 0.8357], ["H", 0.0577, 0.9578, 0.8511], ["H", 0.4119, 0.382, 0.9072], ["H", 0.3269, 0.8351, 0.8253]]}, "structure_after_r2scan": {"lattice_angstrom": [[12.271, 0.0, 0.0], [-6.135, 10.627, 0.0], [0.0, 0.0, 26.641]], "sites_fractional": [["Mo", 0.0999, 0.6537, 0.0601], ["Te", 0.767, 0.3223, 0.9921], ["Te", 0.7662, 0.3182, 0.1283], ["Mo", 0.2635, 0.9845, 0.0589], ["Te", 0.9321, 0.6539, 0.9935], ["Te", 0.9341, 0.6552, 0.1279], ["Mo", 0.0988, 0.1529, 0.061], ["Te", 0.7646, 0.8198, 0.9925], ["Te", 0.7661, 0.8213, 0.1288], ["Mo", 0.2649, 0.4865, 0.0606], ["Te", 0.9321, 0.1533, 0.9933], ["Te", 0.9312, 0.1538, 0.1277], ["Mo", 0.4306, 0.8199, 0.0595], ["Te", 0.0992, 0.4868, 0.9925], ["Te", 0.0985, 0.4865, 0.1278], ["Mo", 0.4311, 0.3233, 0.0606], ["Te", 0.0973, 0.987, 0.9925], ["Te", 0.0998, 0.9861, 0.1279], ["Mo", 0.6001, 0.6552, 0.0611], ["Te", 0.2624, 0.319, 0.9932], ["Te", 0.2641, 0.3207, 0.1288], ["Mo", 0.7644, 0.9856, 0.0603], ["Te", 0.4329, 0.6529, 0.9929], ["Te", 0.4317, 0.6545, 0.1278], ["Mo", 0.6007, 0.1557, 0.0591], ["Te", 0.2645, 0.819, 0.9913], ["Te", 0.2649, 0.8202, 0.1274], ["Mo", 0.7668, 0.4859, 0.0615], ["Te", 0.4316, 0.1557, 0.9923], ["Te", 0.4306, 0.1529, 0.1247], ["Mo", 0.9314, 0.8212, 0.0606], ["Te", 0.6028, 0.489, 0.9948], ["Te", 0.5993, 0.488, 0.1288], ["Mo", 0.932, 0.3212, 0.06], ["Te", 0.5984, 0.9866, 0.992], ["Te", 0.5974, 0.9882, 0.1262], ["O", 0.4206, 0.1834, 0.6406], ["O", 0.1285, 0.5256, 0.7589], ["O", 0.9034, 0.8574, 0.5034], ["O", 0.6189, 0.9398, 0.3921], ["O", 0.223, 0.9048, 0.297], ["Ta", 0.2367, 0.2074, 0.4287], ["O", 0.9045, 0.7509, 0.607], ["O", 0.6101, 0.3543, 0.3287], ["O", 0.588, 0.6964, 0.8542], ["O", 0.8814, 0.4896, 0.3727], ["Ta", 0.7757, 0.9103, 0.5263], ["Ta", 0.2445, 0.5084, 0.6171], ["Ta", 0.3742, 0.4964, 0.4244], ["Y", 0.5021, 0.8032, 0.6494], ["Ta", 0.5674, 0.5327, 0.8432], ["O", 0.0662, 0.7324, 0.7744], ["O", 0.7087, 0.5038, 0.6531], ["Ta", 0.7147, 0.4001, 0.3855], ["O", 0.4598, 0.5492, 0.4849], ["O", 0.4527, 0.0306, 0.5208], ["O", 0.3548, 0.1838, 0.285], ["O", 0.8625, 0.5209, 0.7859], ["Y", 0.4641, 0.0596, 0.6847], ["O", 0.0306, 0.7309, 0.5132], ["O", 0.6494, 0.2589, 0.6689], ["O", 0.0167, 0.109, 0.3011], ["Y", 0.8397, 0.938, 0.2854], ["Ta", 0.8201, 0.5817, 0.5999], ["Ta", 0.3571, 0.1129, 0.5243], ["O", 0.0354, 0.6586, 0.6809], ["Y", 0.6832, 0.3481, 0.5036], ["Y", 0.6995, 0.3447, 0.7505], ["Y", 0.9653, 0.9722, 0.4313], ["O", 0.2979, 0.8684, 0.8188], ["O", 0.1745, 0.8404, 0.6025], ["O", 0.7391, 0.3757, 0.5847], ["O", 0.8306, 0.9242, 0.6708], ["O", 0.9096, 0.2705, 0.4017], ["O", 0.5873, 0.2876, 0.2233], ["Y", 0.8944, 0.7022, 0.8177], ["Ta", 0.738, 0.0655, 0.7418], ["O", 0.2811, 0.4498, 0.675], ["Y", 0.065, 0.4888, 0.3865], ["Ta", 0.0421, 0.5555, 0.5156], ["O", 0.9476, 0.2322, 0.5887], ["O", 0.3018, 0.3576, 0.8041], ["O", 0.684, 0.4908, 0.4339], ["O", 0.0695, 0.1377, 0.6516], ["O", 0.221, 0.3703, 0.578], ["Ta", 0.1388, 0.8109, 0.4538], ["Ta", 0.9104, 0.0878, 0.6288], ["O", 0.526, 0.5706, 0.7772], ["O", 0.9336, 0.0038, 0.5698], ["Y", 0.0591, 0.9112, 0.5628], ["O", 0.7148, 0.5594, 0.543], ["O", 0.5915, 0.1195, 0.3134], ["O", 0.419, 0.6328, 0.5996], ["Ta", 0.5978, 0.025, 0.5502], ["O", 0.2843, 0.9387, 0.721], ["O", 0.2644, 0.5476, 0.4065], ["Y", 0.5262, 0.5667, 0.5585], ["O", 0.273, 0.868, 0.4041], ["O", 0.4924, 0.1956, 0.7466], ["O", 0.356, 0.3509, 0.3883], ["O", 0.3301, 0.2775, 0.7168], ["Ta", 0.9071, 0.9256, 0.7327], ["Y", 0.8351, 0.6631, 0.4745], ["O", 0.8918, 0.0566, 0.7611], ["O", 0.2905, 0.7037, 0.6535], ["Y", 0.0644, 0.2457, 0.5179], ["O", 0.214, 0.9522, 0.4965], ["Ta", 0.5198, 0.218, 0.2809], ["O", 0.6778, 0.2616, 0.4261], ["O", 0.7287, 0.58, 0.8612], ["O", 0.5304, 0.6347, 0.3891], ["O", 0.433, 0.0326, 0.2383], ["Ta", 0.271, 0.816, 0.3377], ["Ta", 0.5473, 0.7435, 0.7885], ["O", 0.8007, 0.0839, 0.3331], ["O", 0.8733, 0.501, 0.4913], ["O", 0.5924, 0.9827, 0.7013], ["O", 0.8352, 0.1544, 0.6779], ["O", 0.2728, 0.0911, 0.8039], ["O", 0.0625, 0.8776, 0.8426], ["O", 0.8051, 0.7802, 0.7687], ["O", 0.5447, 0.377, 0.8066], ["O", 0.1727, 0.0569, 0.3872], ["O", 0.4809, 0.4137, 0.6151], ["O", 0.0664, 0.1816, 0.3984], ["O", 0.0645, 0.9447, 0.7393], ["O", 0.6747, 0.7631, 0.5594], ["Y", 0.3048, 0.5169, 0.7535], ["O", 0.8822, 0.4164, 0.7078], ["Ta", 0.9778, 0.2123, 0.3482], ["O", 0.4986, 0.7142, 0.7179], ["O", 0.7309, 0.1925, 0.773], ["O", 0.4379, 0.4364, 0.8924], ["O", 0.6197, 0.9306, 0.5006], ["Ta", 0.5747, 0.3267, 0.6214], ["Y", 0.2782, 0.257, 0.6375], ["O", 0.4341, 0.8587, 0.3162], ["Ta", 0.6579, 0.802, 0.3875], ["Ta", 0.3853, 0.2489, 0.7755], ["O", 0.1235, 0.6433, 0.453], ["O", 0.3835, 0.6878, 0.8038], ["Y", 0.8733, 0.3357, 0.635], ["Ta", 0.007, 0.5646, 0.7422], ["O", 0.5012, 0.9694, 0.6108], ["O", 0.2419, 0.1098, 0.5717], ["Y", 0.1639, 0.0502, 0.305], ["O", 0.0012, 0.7993, 0.4214], ["O", 0.7241, 0.8227, 0.4536], ["O", 0.0335, 0.4069, 0.4991], ["O", 0.9862, 0.8913, 0.2668], ["O", 0.6848, 0.9867, 0.2485], ["Ta", 0.1978, 0.9144, 0.7799], ["Y", 0.7456, 0.1209, 0.4416], ["Ta", 0.1428, 0.688, 0.6252], ["O", 0.6523, 0.9227, 0.7875], ["O", 0.831, 0.8684, 0.3651], ["O", 0.0677, 0.3708, 0.3241], ["O", 0.12, 0.1104, 0.4827], ["Ta", 0.6132, 0.9781, 0.3176], ["O", 0.1868, 0.62, 0.5617], ["O", 0.5107, 0.2627, 0.5506], ["O", 0.6401, 0.8289, 0.3143], ["O", 0.3738, 0.2002, 0.4645], ["O", 0.9667, 0.5608, 0.5871], ["O", 0.2345, 0.3484, 0.4646], ["O", 0.1529, 0.6525, 0.335], ["O", 0.0847, 0.4782, 0.6387], ["O", 0.7307, 0.0008, 0.5838], ["O", 0.8754, 0.071, 0.4785], ["O", 0.7097, 0.1827, 0.52], ["H", 0.4187, 0.0515, 0.2041], ["H", 0.3506, 0.9727, 0.2528], ["H", 0.6934, 0.0526, 0.2261], ["H", 0.9883, 0.8161, 0.2584], ["H", 0.2943, 0.359, 0.8401], ["H", 0.0867, 0.944, 0.8669], ["H", 0.4428, 0.3802, 0.917], ["H", 0.3242, 0.8065, 0.8138]]}, "definitions": "The barrier for holes is the channel's valence edge less the insulator's, and that for electrons is the insulator's conduction edge less the channel's. By our own rule, the glass's valence edge passes over one filled level for every 20 anions, which in oxides usually puts it 0.2 to 0.7 eV under the highest, and with nitrogen can put it further. Its conduction edge passes over up to as many empty levels that are spread over fewer than ten atoms.", "run_times": ["r²SCAN and HSE06 on the channel in our DFT code, 2 runs (3 to 12 atoms): 17 to 235 s each on 16 vCPUs (AMD EPYC, Intel Xeon).", "melt, quench and vibrations of the glass with PET-MAD, 6 runs (99 atoms): 1,060 to 2,200 s each on 4 vCPUs (AMD EPYC, Intel Xeon).", "r²SCAN relaxation of the glass in our DFT code, 6 runs (99 atoms): 220 to 513 s each on 16 vCPUs (AMD EPYC, Intel Xeon).", "levels of the glass in our DFT code, once with HSE06 and twice with dielectric-dependent PBE0, 6 runs (99 atoms): 176 to 459 s each on 16 vCPUs (AMD EPYC, Intel Xeon).", "melt and quench of the film with PET-MAD, 16 runs (142 atoms): 1,502 to 2,616 s each on 4 vCPUs (AMD EPYC, Intel Xeon).", "relaxation of the sheet on the film with PET-MAD and D3, 16 runs (178 atoms): 366 to 840 s each on 4 vCPUs (AMD EPYC, Intel Xeon).", "r²SCAN+rVV10 relaxation of the stack in our DFT code, 16 runs (178 atoms): 103 to 316 s each on 16 vCPUs (AMD EPYC, Intel Xeon)."]}